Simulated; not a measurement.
{"formula": "HfGe2O6", "space_group": "C2/c", "property": "point defect", "of": {"defect": "Al on Hf's site"}, "method": {"name": "DD-RSH-CAM supercell at one k-point, with the atoms held where r²SCAN left them after a search in PBEsol, and corrected for its size", "program": "VASP 6.6.1, with our DFT code for the band gap and the permittivities, and pydefect 0.10.1 for the correction", "known_error": "Four deep acceptors' levels were 0.4 to 1.2 eV deeper than measured."}, "notes": ["Charges from +1 to −1 were calculated, in a supercell of 72 atoms whose images lie 10.2 Å apart. There, at one mean-value k-point, away from Γ, VASP relaxed eleven defect structures with PBEsol, and then, with r²SCAN, the best at each charge that the defect held. A relaxation stops, often at its first step in the second functional, once it is predicted to gain under 4 meV more in the first or 8 meV in the second, and that gain is counted. One that runs out of steps may have up to 50 meV left. The size correction (after Kumagai and Oba) uses a static permittivity of 7.5 to 9.1 by axis.", "VASP then ran DD-RSH-CAM on three of the defect's structures and on the perfect cell, with the atoms held. Those are the states that were stable in r²SCAN or might become so, and the hybrid hasn't tested any other charge. The valence-band top is the perfect cell's highest level, moved by r²SCAN's step from its k-point to the true top, and the gap of 8.1 eV is DD-RSH-CAM's by our DFT code. These values leave out spin–orbit coupling, which hardly changes the ground state's gap. DD-RSH-CAM's share of exact exchange falls from 100% at short range to 31% at long range, which is the inverse of the crystal's electronic permittivity, and is half way between at 0.4 Å. Where a band edge is made of d levels whose shell isn't full, DD-RSH-CAM's gap can be far too wide: by 1 to 3 eV in the monoxides from MnO to NiO (Liu et al., 2020, J. Phys.: Condens. Matter 32, 015502). In our tests it is 0.7 eV too wide in TiO₂, whose shell is empty, and in LiCoO₂, whose cobalt has no moment, it is 6.5 eV where HSE06 gives 4.2.", "This Al has no valence electron left to give once the defect's charge is −1, so at +1 the further holes are on the host's atoms. Only the nearest neighbours are listed, so longer bonds may be left out.", "The remaining notes are on the crystal's structure and ground state.", "The gap in r²SCAN is typically 20 to 30% too narrow, by our tests."], "caution": "Some of these results are doubtful; see the notes after them.", "values": {"host_band_gap_eV": 8.13, "stable_charges": [1, 0, -1], "transition_levels": [{"charges": "+1/0", "above_valence_band_eV": 2.54, "below_conduction_band_eV": 5.6}, {"charges": "0/-1", "above_valence_band_eV": 2.88, "below_conduction_band_eV": 5.26}]}, "structure": {"cell": {"a": 10.187, "b": 9.296, "c": 5.649, "beta": 109.46}, "sites": [["Hf", "4e", 0, 0.107, 0.25], ["Ge", "8f", 0.2012, 0.417, 0.2505], ["O", "8f", 0.1147, 0.0627, 0.6298], ["O", "8f", 0.134, 0.4913, 0.953], ["O", "8f", 0.1456, 0.2405, 0.2303]], "relaxed_in": "r²SCAN", "starting_structure": "a calculated one from the Alexandria database"}, "ground_state": {"method": "r²SCAN", "program": "our DFT code", "energy_above_hull_meV_per_atom": 63, "magnetic_order": "none"}, "notes_on_the_results": {"notes": ["As the Fermi level rises through the gap, the defect's charge goes from +1 to 0, then −1. (+1/0) lies 2.54 eV above the valence-band top and 5.60 eV below the conduction-band bottom. (0/−1) lies 2.88 eV above the valence-band top and 5.26 eV below the conduction-band bottom.", "Counting from the valence-band top, the study from r²SCAN's energies, in HSE06's gap of 6.0 eV, has (+1/0) at 0.97 eV; (0/−1) at 1.55 eV. That puts (+1/0) 5.00 eV and (0/−1) 4.42 eV below HSE06's conduction-band bottom.", "At a charge of −1, it has 6 O at 1.84 to 2.07 Å, where Hf had 6 O at 1.97 to 2.20 Å. At a charge of 0, with one unpaired electron and 92% of the atoms' spin on two O, it has 6 O at 1.88 to 1.95 Å, where Hf had 6 O at 1.97 to 2.20 Å. At a charge of +1, it has 6 O at 1.86 to 2.02 Å, where Hf had 6 O at 1.97 to 2.20 Å, and lies 0.3 Å off the site, and 2 O atoms have moved 0.9 Å off their sites, and two O have formed a bond of 1.54 Å.", "At a charge of +1, DD-RSH-CAM leaves a force of 1.8 eV/Å, net of any in the perfect cell, on an atom, so that state might gain up to some tenths of an eV by relaxing.", "In the study in r²SCAN, the last hole at a charge of +1 is bound hardly more deeply, if at all, than one that traps itself in the perfect crystal, which gains 0.87 eV with its self-interaction avoided. So it may belong or pass to the host, and that charge may not be stable."]}, "run_times": {"this_property": ["Our DFT code, r²SCAN DFPT permittivity and Born charges with their ground state (18 atoms, 36 k-points, further k-points of its own for the field's response): 19 s on 16 vCPUs (AMD EPYC).", "Our DFT code, RPA@r²SCAN dielectric matrix at one q-point with its ground state (18 atoms, 2 k-points, 1,052 empty bands, 150 eV screening cutoff): 25 s on 16 vCPUs (AMD EPYC).", "Our DFT code, DD-RSH-CAM single point (18 atoms, 24 k-points): 70 s on 16 vCPUs (AMD EPYC).", "Our DFT code, r²SCAN single point (18 atoms, 36 k-points): 16 s on 4 vCPUs (Intel Xeon Platinum 8259CL).", "Our DFT code, HSE06 single point (18 atoms, 24 k-points): 44 s on 16 vCPUs (AMD EPYC).", "Our DFT code, r²SCAN single point with band energies (18 atoms, 75 k-points, bands at 4 k-points): 16 s on 4 vCPUs (AMD EPYC).", "Our DFT code, r²SCAN DFPT Γ-point phonons, permittivity and Born charges with their ground state (18 atoms, 36 k-points, further k-points of its own for the field's response): 46 s on 16 vCPUs (AMD EPYC).", "pydefect, finite-size charge corrections, 12 runs: 2 to 4 s each on 4 vCPUs (AMD EPYC), summing to 32 s.", "Its runs, timed or not, include those on the perfect crystal, and the semilocal search for the defect's structures."]}}